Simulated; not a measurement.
{"formula": "HfTi2NiPd3As4", "space_group": "Pm", "property": "plasma frequency and Fermi velocity", "method": {"name": "r²SCAN", "program": "The DFT code and BoltzTraP2 26.3.1", "known_error": "In our tests on 28 metals, its plasma frequencies missed the measured ones by 13% in the median and were mostly too high, most of all in the magnets Fe and FeSn, at 1.7 and 2.6 times the measured."}, "notes": ["BoltzTraP2 interpolated the bands from 2263 irreducible k-points. The sums over the Fermi surface are at 300 K, without spin–orbit coupling. The plasma frequency is Drude's, unscreened. All electrons are taken to have one mean free path λ, which isn't calculated. Correlations that make electrons heavier are left out."], "caution": "Some of these results are doubtful; see the notes after them.", "values": {"plasma_frequency_eV": 0.84, "rms_fermi_velocity_1e5_m_per_s": 1.9, "resistivity_times_mean_free_path_1e-16_ohm_m2": 146, "lowest_plasma_frequency_eV": 0.55, "highest_plasma_frequency_eV": 1.05, "resistivity_times_mean_free_path_along_best_axis_1e-16_ohm_m2": 95.4, "resistivity_times_mean_free_path_along_worst_axis_1e-16_ohm_m2": 314}, "structure": {"cell": {"a": 6.361, "b": 3.822, "c": 7.507, "beta": 90.16}, "sites": [["Hf", "1a", 0, 0, 0], ["Ti", "1b", 0.0845, 0.5, 0.3809], ["Ti", "1b", 0.5792, 0.5, 0.5011], ["Ni", "1a", 0.9131, 0, 0.6325], ["Pd", "1a", 0.399, 0, 0.2499], ["Pd", "1b", 0.1741, 0.5, 0.7475], ["Pd", "1b", 0.6958, 0.5, 0.1177], ["As", "1a", 0.3059, 0, 0.5689], ["As", "1a", 0.8041, 0, 0.3346], ["As", "1b", 0.29, 0.5, 0.0659], ["As", "1b", 0.7694, 0.5, 0.7909]], "relaxed_in": "r²SCAN", "starting_structure": "a calculated one from the Open Quantum Materials Database"}, "ground_state": {"method": "r²SCAN", "program": "dft", "energy_above_hull_meV_per_atom": 18, "magnetic_order": "none"}, "notes_on_the_results": {"notes": ["The plasma frequency is 1.05 eV along b, 0.84 at 15° from the normal to the bc plane and 0.55 at 15° from c, with a root mean square of 0.84. On their own k-mesh, these sums have 0.13 states per eV and atom at the Fermi level.", "The resistivity times λ is 95.4 × 10⁻¹⁶ Ω m² along b, 144 at 14° from the normal to the bc plane and 314 at 14° from c, with a harmonic mean of 146.", "In this method it has few carriers, whose number rests on a slight overlap of the bands, so these figures are only rough."]}, "run_times": {"this_property": ["r²SCAN single point with band energies, 8 runs (11 atoms, 240 k-points): from 19 s (bands at 112 k-points) to 59 s (bands at 1,131 k-points) on 16 vCPUs (AMD EPYC), summing to 5.4 min.", "BoltzTraP2, band interpolation and Boltzmann transport, 4 runs (11 atoms, 4 bands): from 2 s (112 irreducible k-points) to 19 s (2,263 irreducible k-points) on 4 vCPUs (Intel Xeon), summing to 29 s.", "Together these used 88 vCPU-minutes."]}}